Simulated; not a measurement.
{"formula": "RbAgBiCl6", "space_group": "C2", "property": "magnetic ordering temperature, exchange couplings and magnons", "method": {"name": "r²SCAN+rVV10 fit to collinear orders' energies, with a classical Monte Carlo", "program": "The DFT code and UppASD 6.0.2", "known_error": "Our tests had too few crystals with such spins to give its error."}, "notes": ["These values belong to the calculated collinear order, which may well not be the real one, and another order would have others.", "The couplings are from the energies of collinear orders, with the relaxed crystal held. 12 runs were made, in cells of up to 36 atoms. The k-meshes have 18 to 45 points.", "The Curie–Weiss temperature is much rougher than an ordering temperature, and can have the wrong sign where couplings compete.", "With the same couplings, quantum spins S would have mean-field and Curie–Weiss temperatures (S + 1)/S times as large as these classical ones.", "The values leave out spin–orbit coupling.", "The remaining notes are on the crystal's structure and ground state.", "Without a U, the gap in r²SCAN+rVV10 of a compound with moments on an open d shell can be several times too narrow.", "r²SCAN+rVV10 can choose the wrong magnetic order, or give one to a crystal that really has none."], "caution": "Some of these results are doubtful; see the notes after them.", "values": {"neel_temperature_K": null}, "structure": {"cell": {"a": 7.15, "b": 11.685, "c": 6.902, "beta": 93.79}, "sites": [["Rb", "2a", 0, 0, 0], ["Ag", "2b", 0, 0.3215, 0.5], ["Bi", "2b", 0, 0.6617, 0.5], ["Cl", "4c", 0.1187, 0.4707, 0.7277], ["Cl", "4c", 0.1781, 0.7988, 0.7471], ["Cl", "4c", 0.1781, 0.1742, 0.696]], "relaxed_in": "r²SCAN+rVV10", "starting_structure": "a calculated one from the Alexandria database"}, "ground_state": {"method": "r²SCAN+rVV10", "program": "dft", "energy_above_hull_meV_per_atom": 66, "magnetic_order": "antiferromagnetic", "kind_of_order_is_decided_in_this_method": false}, "notes_on_the_results": {"notes": ["The fit is too poor for any of the figures below to be given as a value. Such a misfit comes from couplings of more than two spins, from orbitals that are filled differently in different orders, or from longer couplings than could be fitted.", "They are fitted to E = −Σ J e·e over pairs of unit vectors, so a positive J favours parallel spins. There are 3 couplings, out to 7.1 Å, which take in those of longer bonds. Of the couplings, 1 is too small to tell from none, and taken as none. The fit misses the energies by 0.15 meV per spin, where those energies span 1.0 meV per spin. The spins are Ag 1.0 μB, by the orders' net moments. Divalent silver is like divalent copper, for which KCuF₃ came out over four times too warm, and it has hardly been tested here.", "The chief couplings in meV, each with the first atom's number of such neighbours and how their spins lie: Ag–Ag −0.17 (4 at 6.85 Å, opposed), −0.15 (2 at 6.90 Å, opposed).", "All of one atom's couplings add up to: Ag +0.96 meV. In such a sum each counts as positive where it favours this order. In the model, parallel spins lie 0.96 meV per spin above this order, with the structure held.", "In the model this order is stable against every small turn, so no spiral, canting or other order lies lower.", "In a classical Monte Carlo (UppASD) it orders at 2.7 K, against 3.7 K in mean field. The Curie–Weiss temperature is −3.7 K for these classical spins.", "Magnons, by UppASD's linear spin-wave theory without anisotropy: their band is 1.9 meV wide, and long waves travel at 1.4 km/s in the fastest direction and 0.86 in the slowest.", "The remaining notes are on the crystal's structure and ground state.", "The magnetic order is undecided, since the lowest states are too close to rank with confidence.", "The gap depends on the order: in r²SCAN+rVV10 and on the same k-points, another state, with a net moment of 1.0 μB per formula unit, has a gap that is 0.11 eV narrower."]}, "run_times": {"this_property": ["r²SCAN+rVV10 single point, 12 runs (spin-polarised): from 9 s (18 atoms, 36 k-points) to 48 s (18 atoms, 32 k-points) on 16 vCPUs, summing to 4.5 min.", "UppASD, classical Heisenberg Monte Carlo temperature scan with the model's ground state and spin waves (2 spins and 6 couplings per cell, supercells of some thousands of spins): 16 s on 16 vCPUs (AMD EPYC).", "Together these used 75 vCPU-minutes."]}}